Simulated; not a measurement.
{"formula": "BaCu2GeS4", "space_group": "I-42m", "property": "spin–orbit splittings at the band edges", "method": {"name": "r²SCAN with spin–orbit coupling", "program": "dft", "known_error": "In our tests on 11 semiconductors with no atom heavier than tellurium, r²SCAN's split-off energies were typically 5% under the measured ones (in Carrier and Wei, arXiv:cond-mat/0403409), while its gaps are usually too narrow, and its spin splittings have had only one test against measurement (Sakano et al., arXiv:1205.3005)."}, "notes": ["The bands, and so the gap, were made self-consistent with spin–orbit coupling, with no atom moved.", "Coordinates of k are in the reciprocal axes of the conventional cell.", "The remaining notes are on the crystal's structure and ground state.", "r²SCAN puts Cu's and Ag's filled d levels too high, so such a compound's gap is typically 0.6 to 1.1 eV too narrow, and can close."], "structure": {"cell": {"a": 6.348, "c": 8.516}, "sites": [["Ba", "2a", 0, 0, 0], ["Cu", "4d", 0, 0.5, 0.25], ["Ge", "2b", 0, 0, 0.5], ["S", "8i", 0.1953, 0.1953, 0.3389]], "relaxed_in": "r²SCAN", "starting_structure": "a calculated one from the Alexandria database"}, "values": {"r²SCAN_gap_without_the_coupling_eV": 1.11, "r²SCAN_gap_with_the_coupling_eV": 1.11, "valence_top_at": "zone-boundary point k = (0, 0, 1)", "conduction_bottom_at": "zone-boundary point k = (0, 0, 1)", "valence_spin_splitting_meV": 0, "valence_spin_splitting_coefficient_α_eV_Å": "under 0.05", "conduction_spin_splitting_meV": 0, "conduction_spin_splitting_coefficient_α_eV_Å": "under 0.05"}, "measured": ["Measured on BaCu2GeS4 (P3121): band gap 2.47 eV (powder).", "Measured on BaCu2GeS4 (P3121): band gap 2.49 eV (UV-vis diffuse reflectance)."], "ground_state": {"method": "r²SCAN", "program": "dft", "energy_above_hull_meV_per_atom": 63, "magnetic_order": "none"}, "notes_on_the_results": {"notes": ["Without the coupling, neither edge is a threefold level that lies clear of the other bands, so no split-off energy is given.", "Spins at the valence edge: the band's two branches lie within 1 meV of each other. Near the zone-boundary point k = (0, 0, 1) they have no splitting that is linear in k, or one with a coefficient under 0.05 eV Å.", "Spins at the conduction edge: the band's two branches lie within 1 meV of each other. Near the zone-boundary point k = (0, 0, 1) they have no splitting that is linear in k, or one with a coefficient under 0.05 eV Å. The fit gives about 0.028, which is too small to be resolved here.", "The remaining notes are on the crystal's structure and ground state.", "The crystal lies 63 meV per atom above another structure of this formula, one from the Materials Project in space group P3_121."]}, "run_times": {"this_property": ["r²SCAN+SOC single point with band energies (8 atoms, 75 k-points, with a search for the band edges over many further k-points): 17 s on 16 vCPUs (AMD EPYC)."]}}